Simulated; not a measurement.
{"formula": "Sr2BiZrO6", "space_group": "P2_1/c", "property": "orbital make-up of the electronic states", "method": {"name": "r²SCAN, with Löwdin's projections of the states", "program": "our DFT code", "known_error": "In our tests on 61 crystals, our DFT code and VASP agreed within 0.05 eV on a centre and 1 point on a share nine times in ten, but another choice of orbitals often changes a share by 10 to 60% of itself, and typically moves a centre by 0.1 eV, or by 0.3 for an early metal's d and 0.7 for a metal's p."}, "notes": ["Our DFT code projects the states on free atoms' orbitals, made orthogonal by Löwdin's method, and our own script averages over energy, so counts and shares are approximate.", "A shell's centre is the mean energy of the middle 80% of its filled states, over all its element's atoms, and its marks are the means around their 10% and 90% points. Its count includes its share of the bonds, so a formally empty shell has one too.", "What a shell has below the lowest energy that is counted, as in the 2s bands of N, O and F, is left out, so its count can be short.", "Energies are from the Fermi level, and states are counted down to −12 eV, or −17 for Bi 6s. A shell may have gaps between its marks, so its centre is a mean and needn't be a level. Weight in a distant band can pull a mark far out, and the centre too.", "Densities of states are of both spins, and are converged to about 5%, except beside narrow peaks and in dips. Those at the Fermi level are averaged over about 0.1 eV, so beside a steep edge they take in its tail.", "The rest of the states lies in shells that aren't named, such as most elements' outer s, or in no orbital, as between the atoms. Most metals' empty p shells aren't projected on, so their neighbours' counts and shares take in part of that weight.", "The empty d shell of Sr is projected on for the shares, and not for the counts.", "The d shell of Sr is wide enough to take in part of the neighbours' states, so its weight at the Fermi level can be too high.", "These states are calculated without spin–orbit coupling, which would split Bi 6p."], "caution": "The crystal's structure or ground state is in some doubt; see the notes after the results.", "structure": {"cell": {"a": 5.871, "b": 5.99, "c": 10.209, "beta": 125.04}, "sites": [["Sr", "4e", 0.2603, 0.0437, 0.7497], ["Bi", "2a", 0, 0, 0], ["Zr", "2d", 0.5, 0, 0.5], ["O", "4e", 0.167, 0.0315, 0.2585], ["O", "4e", 0.2605, 0.6988, 0.0468], ["O", "4e", 0.3536, 0.2146, 0.05]], "relaxed_in": "r²SCAN", "starting_structure": "a calculated one from the Alexandria database"}, "values": {"filled_shells": {"Bi 6s": {"electrons_per_atom": 1.4, "centre_eV": -9.14, "lower_mark_eV": -10.3, "upper_mark_eV": -0.4}, "Bi 6p": {"electrons_per_atom": 1.2, "centre_eV": -5.22, "lower_mark_eV": -5.7, "upper_mark_eV": -3.9}, "Zr 4d": {"electrons_per_atom": 1.9, "centre_eV": -4.22, "lower_mark_eV": -5.6, "upper_mark_eV": -2.6}, "O 2p": {"electrons_per_atom": 5.1, "centre_eV": -3.24, "lower_mark_eV": -5.2, "upper_mark_eV": -2.2}}, "states_at_the_fermi_level_per_eV_per_atom": 0.28, "mean_states_per_eV_per_atom_in_ranges_from_the_fermi_level": {"−1.5 to 0 eV": 0.067, "−0.3 to 0 eV": 0.22, "0 to 0.3 eV": 0.29, "0 to 1.5 eV": 0.066}, "shares_at_the_fermi_level_percent": {"O 2p": 62, "Bi 6s": 25, "Zr 4d": 5, "Sr 4d": 1, "the rest": 7}, "states_at_the_fermi_level_per_eV_per_atom_of_its_element": {"Sr 4d": 0.013, "Bi 6s": 0.68, "Bi 6p": 0.011, "Zr 4d": 0.13, "O 2p": 0.29}}, "ground_state": {"method": "r²SCAN", "program": "our DFT code", "energy_above_hull_meV_per_atom": 55, "magnetic_order": "none"}, "notes_on_the_results": {"notes": ["Within 1.5 eV of the Fermi level the density of states, per eV and atom and averaged over about 0.1 eV, is highest (0.32) at +0.10 eV. It stays above half of that from −0.33 to +0.28 eV. Within 1.5 eV of the Fermi level it is lowest (0.000) at the upper end of that range.", "The remaining notes are on the crystal's structure and ground state.", "By the formula's charges, its Bi has a partly filled s shell, so in the real crystal those ions may split into two valences and open a gap. In our tests BaBiO₃, SrBiO₃ and BiO₂ were metals with one Bi site, but had gaps in lower forms with two."]}, "run_times": {"this_property": ["Our DFT code, r²SCAN single point with density of states, 2 runs (20 atoms, 180 k-points, 968-point k-mesh for the density of states): 65 to 69 s each on 16 vCPUs (AMD EPYC).", "Of these, the runs added for the analysis of the shells (methods run: r²SCAN) used 17 vCPU-minutes.", "Of these, the runs added for the analysis of the Fermi level (methods run: r²SCAN) used 18 vCPU-minutes.", "A calculation may also rest on runs that weren't added for it."]}}